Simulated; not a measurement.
{"material": "amorphous Ge₃₁Sb₃₀Se₃₄S₅", "family": "selector and phase-change alloys", "design": {"base": "Se", "second": "Sb", "second_percent": 30, "third": "Ge", "third_percent": 31, "fourth": "S", "fourth_percent": 5}, "nominal_atomic_percent": {"Ge": 31.0, "S": 5.0, "Sb": 30.0, "Se": 34.0}, "method": "A learned potential (a NEP) cooled 6 melts of about 100 atoms (starting temperature 1200 K) at 0.7 K/ps, under 0.3 GPa, and another, PET-MAD, annealed them. r²SCAN+rVV10 then relaxed each glass's atoms and volume at 0 K. The melts were cooled under a load, which was chosen to bring six trial glasses near their measured densities. So fast a quench leaves more disorder than a real glass has, and the composition may really crystallise or unmix. The cells were relaxed in r²SCAN+rVV10 at one k-point, without spin, first by VASP and then more tightly by our DFT code, which moved a cell's atoms by up to 1.04 Å. The density, the neighbours, the spectrum and HSE06's levels are our DFT code's, of the cells as it left them. The moduli, the formation energy and any dielectric constant are VASP's, of the cells as VASP had left them. A cell counts as relaxed if no force is over 0.15 eV/Å. A learned potential proposes how the ions follow a strain or a field, and directions in which it slides are pinned. That can leave one cell's modulus a fifth too high. The moduli are Voigt's averages, an upper bound. Neighbours are counted within 0.4 Å of the sum of their covalent radii but not across four-membered rings, and their means are over the atoms. The mean bond length averages each kind of bond's median. The formation energy is from the elements' crystals and molecules, whose runs had their own cutoff and k-meshes, with no correction. The electrons' responses are plain r²SCAN's. The spectrum is our DFT code's, of independent electrons on a 2×2×2 mesh, with the empty bands raised by HSE06's shift. Tauc's line is fitted where α is 100,000 to 400,000 per cm. The index is at 1550 nm, from that spectrum alone. The index leaves out the defects' absorption, below the Tauc gap or under 0.25 eV in r²SCAN. From that cut up to the foot of the range of Tauc's fit, or to 0.2 eV above the cut if that is higher, ε₂ is capped by a curve of Tauc's form, (1 − cut/E)², which is scaled to meet the spectrum there, so that ε₂ falls to zero with no step. That shape is a choice. The index's standard error holds the cut and the cap still. A nearly gapless cell's index can be a fifth from the others'. In plain r²SCAN the mean gap of the cells is 0.52 eV at Γ, but 0.26 eV on the spectrum's mesh, so a gap at Γ can overstate a cell's band gap.", "check_against_measurements": {"summary": "Against measurements on chalcogenide films and glasses, this method's mean error, and its root-mean-square error in a change, were: density 3% low and 4% (32 cases, and 1 with no value); Young's modulus 14% low and 20% (32 cases); index 7% high and 11% (18 cases); dielectric constant κ 4% high and 24% (8 cases, and 2 with no value); Tauc gap 22% low and 29% (27 cases). Over amorphous materials of all sorts, they were 1% high and 2% for 50 bond lengths, and 1% high and 13% for 53 coordination numbers. Between like materials the Tauc gap did no better than predicting no change. There were too few cases to judge dielectric constant κ. No formation energy or thermal conductivity was compared. The check didn't have the cap on the spectrum, or our DFT code's relaxation, spectra and levels, so the errors with those are untested.", "properties": {"density": {"bar": "met", "least_change_taken_as_resolved": "10%"}, "Young's modulus": {"bar": "missed, with an error in a change of 20%, against a bar of 13% and 44% for predicting no change", "least_change_taken_as_resolved": "22%"}, "refractive index": {"bar": "missed, with an error in a change of 11%, against a bar of 3.5% and 22% for predicting no change", "least_change_taken_as_resolved": "13%"}, "mean bond length": {"bar": "missed, with an error in a change of 2.7% among films, against a bar of 2% and 22% for predicting no change", "least_change_taken_as_resolved": "4%"}, "mean coordination number": {"bar": "missed, with an error in a change of 13% (15% among films), against a bar of 10% and 69% for predicting no change", "least_change_taken_as_resolved": "17%"}}, "failed": {"Tauc gap, between like materials": "an error in a change of 29%, against a bar of 9% and 24% for predicting no change"}}, "density_g_per_cm3": {"mean": 5.137, "standard_error": 0.024, "cells": 6}, "youngs_modulus_gpa": null, "refractive_index": {"mean": 4.119, "standard_error": 0.055, "cells": 6}, "tauc_gap_ev": {"mean": 0.657, "standard_error": 0.047, "cells": 6}, "mean_coordination": {"mean": 2.953, "standard_error": 0.014, "cells": 6}, "mean_bond_length_angstrom": {"mean": 2.576, "standard_error": 0.003, "cells": 6}, "formation_energy_ev_per_atom": {"mean": -0.056, "standard_error": 0.002, "cells": 6}, "reuss_lower_bound_on_youngs_modulus_gpa": null, "neighbours": {"Ge": {"Ge": {"number": 0.828, "median_distance_angstrom": 2.508}, "S": {"number": 0.263, "median_distance_angstrom": 2.282}, "Sb": {"number": 0.882, "median_distance_angstrom": 2.69}, "Se": {"number": 1.753, "median_distance_angstrom": 2.435}}, "S": {"Ge": {"number": 1.633, "median_distance_angstrom": 2.282}, "Sb": {"number": 0.533, "median_distance_angstrom": 2.517}}, "Sb": {"Ge": {"number": 0.911, "median_distance_angstrom": 2.69}, "S": {"number": 0.089, "median_distance_angstrom": 2.517}, "Sb": {"number": 1.422, "median_distance_angstrom": 2.897}, "Se": {"number": 0.7, "median_distance_angstrom": 2.631}}, "Se": {"Ge": {"number": 1.598, "median_distance_angstrom": 2.435}, "Sb": {"number": 0.618, "median_distance_angstrom": 2.631}}}, "spectrum": {"note": "Near and below the gap it includes the defect states that so fast a quench leaves. There one cell's transition can dominate, and so coarse a mesh can exaggerate it.", "photon_energy_ev": [0.2, 0.7, 1.2, 1.7, 2.2, 2.7, 3.2, 3.7], "epsilon_2": [0.0, 3.692, 6.134, 9.361, 11.86, 13.567, 14.193, 13.893]}, "each_cells_hse06_gap_between_levels_at_gamma_ev": [0.754, 0.61, 0.95, 0.434, 0.79, 0.803], "hse06_shift_of_the_spectrum_ev": 0.278, "each_cells_refractive_index": [4.158, 4.114, 3.915, 4.308, 4.023, 4.188], "notes_on_the_results": {"why_null": "Values of youngs_modulus_gpa and reuss_lower_bound_on_youngs_modulus_gpa that aren't known to be sound are left out.", "remarks": ["Cell 2 gave no response to a field. As VASP had left it, its ε∞ was very uneven or far too large, as a level in the gap can make it, and is left out.", "Cell 3 gave no response to a field. As VASP had left it, its electrons didn't converge along every axis, and its response is left out.", "Cell 4 gave no response to a field. As VASP had left it, its gap in r²SCAN is under 0.25 eV, which is too narrow for a finite field.", "HSE06's highest filled and lowest empty levels at Γ may be a defect's.", "HSE06's shift is how much further apart it puts the six levels on each side of the gap, on average, than r²SCAN does.", "Tauc's line is fitted to the cells' mean r²SCAN spectrum of independent electrons, raised by HSE06's shift, where α is 100,000 to 400,000 cm⁻¹.", "The cells that have a spectrum have a mean density of 5.137 g/cm³.", "These cells' mean spectrum absorbs at the index's wavelength (α is about 40,000 cm⁻¹, before any cap), so that figure is the real part.", "The index depends on the place and the shape of its cut. With a linear ramp from 0.2 eV below the cut to 0.2 eV above it, in place of the cap, it would be 4.201."]}, "run_times": ["melt and quench on a learned NEP in LAMMPS, and an anneal on PET-MAD-S 1.6, 6 runs (100 atoms): 1,200 to 2,021 s each on 4 vCPUs (AMD EPYC).", "r²SCAN+rVV10 relaxation in our DFT code, 6 runs (100 atoms): 97 to 182 s each on 8 vCPUs (AMD EPYC).", "r²SCAN optical spectrum and HSE06 levels in our DFT code, 6 runs (100 atoms): 93 to 159 s each on 16 vCPUs (AMD EPYC)."]}